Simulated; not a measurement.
{"formula": "Mg(NO3)2", "space_group": "Pa-3", "property": "surface energy and band edges", "of": {"face": "(1 0 0)", "termination": "half a plane of Mg, with O at 0.46 Å beneath it as cut"}, "method": {"name": "r²SCAN on a slab, with HSE06 for the band edges that are marked so", "program": "dft", "known_error": "In our tests on ten faces, ionisation energies were on average 0.4 eV off in HSE06 and 0.8 in r²SCAN, and up to 1.1 and 1.7 too low (MgO), and seven faces' affinities 0.3 and 0.4 eV off on average, and up to 0.9 and 1.2; the surface energy is untested."}, "notes": ["The band edges are the crystal's own, and leave out the face's states in the gap.", "The cut leaves half of one plane on each side, and a face that ends in a whole plane can have very different values.", "The cut breaks 10.5 Mg–O (2.09 Å) bonds per nm², for the two new faces together.", "The slab is bare and stoichiometric. A learned potential (PET-OMat) chose its cut and starting positions, from which r²SCAN relaxed it, with its middle held. A reconstruction may have been missed.", "The remaining notes are on the crystal's structure and ground state.", "The gap in r²SCAN is typically 20 to 30% too narrow, by our tests."], "caution": "Some of these results are doubtful; see the notes after them.", "values": {"surface_energy_J_per_m2": 0.48, "ionisation_energy_eV": 8.39, "electron_affinity_eV": 3.97, "ionisation_energy_hse06_eV": 9.41, "electron_affinity_hse06_eV": 3.46, "gap_at_face_eV": 3.07, "filled_surface_states_above_valence_top_eV": 0.81, "empty_surface_states_below_conduction_bottom_eV": 0.54, "tensile_surface_stress_averaged_over_directions_N_per_m": -0.2, "outer_atoms_move_out_from_slab_middle_A": {"Mg": -1.46}}, "structure": {"cell": {"a": 7.552}, "sites": [["Mg", "4a", 0, 0, 0], ["N", "8c", 0.3227, 0.3227, 0.3227], ["O", "24d", 0.0617, 0.705, 0.3243]], "relaxed_in": "r²SCAN", "starting_structure": "a calculated one from the Materials Project", "slab": {"atoms": 108, "thickness_A": 22.7, "surface_cell": {"a": 7.55, "b": 7.55, "gamma": 90.0}}}, "ground_state": {"method": "r²SCAN", "program": "dft", "energy_above_hull_meV_per_atom": 0, "magnetic_order": "none"}, "notes_on_the_results": {"notes": ["Relaxing moves Mg atoms by up to 1.6 Å, so the values are of a face that has rearranged, and may no longer end as it was cut.", "Another cut of this face gives 0.4 J/m².", "The remaining notes are on the crystal's structure and ground state.", "An estimate puts this formula's other structure higher. It rests on a stored DFT result in the DFT code's r²SCAN+rVV10, shifted by a fit to the scale of the DFT code's r²SCAN. Only the shift depends on a structure that a learned potential relaxed."]}, "run_times": {"this_property": ["The learned potential PET-OMat, first guess at the structure, which DFT may not use (36 atoms): 13 s on 4 vCPUs (AMD EPYC).", "The learned potential PET-OMat, screening and relaxations of candidate slabs, 4 runs: from 2.2 min (at most 128 atoms, 1 face) to 14 min (at most 200 atoms, 5 faces) on 16 vCPUs (Intel Xeon), summing to 23 min.", "r²SCAN relaxation in a fixed cell, 8 runs (cell with vacuum): from 23 s (108 atoms, 4 k-points, 6 steps) to 78 s (108 atoms, 6 k-points, 15 steps) on 16 vCPUs, summing to 5.8 min.", "r²SCAN single point, 11 runs (cell with vacuum): from 9 s (108 atoms, 4 k-points) to 32 s (108 atoms, 9 k-points) on 16 vCPUs, summing to 3.5 min.", "r²SCAN single point, 4 runs: from 9 s (36 atoms, 24 k-points) to 25 s (72 atoms, 4 k-points, cell with vacuum) on 4 vCPUs, summing to 69 s.", "r²SCAN single point with band energies, 4 runs (cell with vacuum): from 64 s (108 atoms, 6 k-points, bands at 14 k-points) to 1.7 min (180 atoms, 4 k-points, bands at 6 k-points) on 16 vCPUs, summing to 5.3 min.", "r²SCAN single point with band energies (36 atoms, 3×3×3 k-mesh, bands at 1 k-point): 10 s on 4 vCPUs (Intel Xeon).", "HSE06 single point with band energies (36 atoms, 3×3×3 k-mesh, bands at 1 k-point): 18 s on 16 vCPUs (Intel Xeon).", "HSE06 single point, 4 runs (4 k-points, cell with vacuum): from 44 s to 1.9 min (both of those: 72 atoms) on 16 vCPUs, summing to 6.0 min.", "Together these used 12 vCPU-hours.", "These runs were for 4 cuts of its faces together."]}}